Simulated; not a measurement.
{"formula": "Ca2ZnHfS5", "space_group": "Cmc2_1", "property": "lattice thermal conductivity", "of": {"temperature_K": 600}, "method": {"name": "the phonons' Boltzmann equation with three-phonon, four-phonon and isotope scattering, and wave-like tunnelling between branches, on forces from r²SCAN", "program": "The DFT code, phono3py 4.13 and FourPhonon 1.3, with our own scripts for the force constants", "known_error": "In our tests near 300 K, some in PBEsol, crystals that were too anharmonic for this method or had imaginary modes came out at 0.3 to 4 times the measured value."}, "notes": ["The crystal is taken as perfectly ordered, and any mixing of its elements on one kind of site, as in a solid solution, would usually lower the conductivity, and greatly if their masses differ widely.", "An element's sites are numbered in the order in which the structure lists them.", "Wavevectors q are in the reciprocal axes of the conventional cell.", "The values leave out spin–orbit coupling.", "The remaining notes are on the crystal's structure and ground state.", "The gap in r²SCAN is typically 20 to 30% too narrow, by our tests."], "caution": "Some of these results are doubtful; see the notes after them.", "values": {"conductivity_W_per_m_K": null}, "structure": {"cell": {"a": 3.786, "b": 16.506, "c": 12.327}, "sites": [["Ca", "4a", 0, 0.0935, 0], ["Ca", "4a", 0, 0.1255, 0.3484], ["Zn", "4a", 0, 0.4407, 0.222], ["Hf", "4a", 0, 0.2172, 0.6355], ["S", "4a", 0, 0.0617, 0.6134], ["S", "4a", 0, 0.2751, 0.9922], ["S", "4a", 0, 0.2958, 0.274], ["S", "4a", 0, 0.3663, 0.6622], ["S", "4a", 0, 0.4998, 0.3865]], "relaxed_in": "r²SCAN", "starting_structure": "a calculated one from the Alexandria database"}, "ground_state": {"method": "r²SCAN", "program": "dft", "energy_above_hull_meV_per_atom": 62, "magnetic_order": "none"}, "notes_on_the_results": {"notes": ["The conductivity isn't settled, since at 600 K the calculated widths of its phonons are on average 8.4% of their frequencies, and we trust this perturbation theory only up to 8%. The fitted force constants give no imaginary phonon.", "The solution itself came to 0.89 W/(m K), as a mean over directions. That and the figures below may be far off, and count as no values. In our tests, crystals that were too anharmonic mostly came out at 0.4 to 0.9 times their measured conductivities, but CuI at 4 times. The force constants were fitted to the forces in 78 randomly displaced supercells, with Born charges found by perturbation theory with r²SCAN.", "By direction, the solution came to 1.46 W/(m K) along a, 0.66 along b and 0.55 along c.", "The heat capacity is 1.89 MJ/(m³ K). In displacements as large as classical thermal motion's, the cubic forces are 27% of the harmonic ones. The strongest bonds set that figure, which says little of a loosely held atom. Over all the modes, most of which carry little heat, the phonons' widths are on average 8.4% of their frequencies. Four-phonon collisions make 16% of the scattering of those that carry the heat.", "Half of the heat is carried by phonons below 45 cm⁻¹, and nine tenths below 149, in a spectrum that reaches 365. Half is carried by free paths of over 4.6 nm, in modes that hold 1.1% of the heat capacity. Half is carried by phonons that are faster than 2.0 km/s, and half by those that live longer than 2.4 ps. These medians follow whichever modes still carry the heat, so more scattering can raise them. Those figures are of the mean over directions. In the worst one, half of the heat is carried by modes that hold 0.35% of the heat capacity, and the carriers' velocities have a median component that way of 1.2 km/s, and their lifetimes a median of 3.1 ps. In the best, those are 1.6%, 1.8 km/s and 1.8 ps.", "By frequency, in steps of 25 cm⁻¹ from zero, the shares of the heat are 23, 32, 16, 10, 6, 4, 2, 2 and 2%, with 4% above 225. By branch, counted from the lowest at each wavevector, the first 6 carry 16, 26, 15, 5, 4 and 2%, and the other 48 together 33%.", "These are the 8 modes with the largest shares of the heat on this mesh of 390 wavevectors, each with its number of equivalent wavevectors, its frequency, speed and lifetime, and their joint share: branch 2 at q = (1/13, 0, 0), ×2, 20 cm⁻¹, 2.9 km/s, 23 ps, 4.0%; branch 2 at q = (0, 1/3, 0), ×2, 18 cm⁻¹, 2.5 km/s, 24 ps, 3.0%; branch 3 at q = (1/13, 0, 0), ×2, 37 cm⁻¹, 4.7 km/s, 6.4 ps, 3.0%; branch 3 at q = (0, 1/3, 0), ×2, 33 cm⁻¹, 4.3 km/s, 6.5 ps, 2.5%; branch 2 at q = (1/13, 0, 1/5), ×4, 23 cm⁻¹, 2.6 km/s, 11 ps, 2.5%; branch 2 at q = (1/13, 1/3, 1/5), ×8, 33 cm⁻¹, 2.6 km/s, 5.3 ps, 2.2%; branch 2 at q = (1/13, 1/3, 0), ×4, 31 cm⁻¹, 2.8 km/s, 7.2 ps, 2.0%; branch 2 at q = (0, 0, 1/5), ×2, 14 cm⁻¹, 2.6 km/s, 19 ps, 1.9%. The modes nearest Γ also stand for the longer waves that the mesh misses, so their shares, and those of the lowest frequencies, depend on the mesh. The four-phonon rates are sampled at random, so the lifetime and share of a mode that is scattered mostly that way can be far off.", "It would be 13% higher without four-phonon scattering, the same with one isotope of each element, and 1% lower by relaxation times, which treat every collision as resisting the flow. Tunnelling between modes gives 39% of it, or 0.35 W/(m K), which is left out of the shares of the heat above. Our own correction for the longest sound waves, which phono3py's mesh samples poorly, gives 9% of the conductivity. In grains of 100 nm, whose walls scatter every phonon, it is 0.82 W/(m K), or 92% as much. That includes 0.35 W/(m K) of tunnelling, which was calculated again with the walls' scattering added to the modes' widths. Of the heat in those grains, tunnelling aside, half is carried below 51 cm⁻¹ and nine tenths below 155, and the lowest three branches carry 52%. With tunnelling, the conductivity within such a grain is 1.36 W/(m K) along a, 0.60 along b and 0.51 along c. Tunnelling isn't calculated again for the mean values without four-phonon scattering and with one isotope of each element, but is held at 0.35 W/(m K).", "By the fitted force constants, the lowest optical mode at Γ is 42 cm⁻¹, moving the atoms mostly along a, with 82% of its kinetic energy on Hf and 12% on S; and the lowest mode of the waves that double the cell, at q = (0, 0, 1/2), is 26 cm⁻¹, moving the atoms mostly along b, with 40% of its kinetic energy on Hf, 29% on S, 18% on Ca (12% on Ca1) and 13% on Zn. Under 40 cm⁻¹ the fit can be off by tens of cm⁻¹, and can hide a weak instability. A mode can be low because its atoms are heavy, so these shares needn't show which atom is held most loosely.", "At 600 K its phonons are strongly damped. Heat then also shifts their frequencies, which is left out, and can change the value by a third or more.", "A separate calculation of its harmonic spectrum, by frozen waves, found no imaginary mode at its own wavevectors."]}, "run_times": {"this_property": ["Drawing of randomly displaced supercells: 2 s on 4 vCPUs (AMD EPYC).", "r²SCAN single point, 82 runs: from 9 s (72 atoms, 5 k-points) to 47 s (90 atoms, 12 k-points) on 16 vCPUs, summing to 25 min.", "r²SCAN DFPT permittivity and Born charges with their ground state (18 atoms, 81 k-points, further k-points of its own for the field's response): 58 s on 16 vCPUs (AMD EPYC).", "phono3py and FourPhonon, phonon Boltzmann transport with three-phonon scattering and randomly sampled four-phonon processes, after a fit of force constants to given forces (18 atoms, 390 three-phonon q-points): 4.5 min on 16 vCPUs (AMD EPYC).", "Together these used 8.1 vCPU-hours."]}}